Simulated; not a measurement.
{"formula": "RuIn3", "space_group": "P4_2/mnm", "property": "point defect", "of": {"defect": "B on In's site", "site": ["In", "4c", 0, 0.5, 0]}, "method": {"name": "r²SCAN supercell at one k-point, searched from several starting structures in PBEsol, corrected for its size, and set against HSE06's band edges", "program": "VASP 6.6.1, with our DFT code for the band edges and the permittivity, and pydefect 0.10.1 for the correction", "known_error": "This sort of defect wasn't checked systematically, but donors' levels deeper than 0.1 eV were 0.4 eV from measured ones on average, and anion vacancies' 0.6 eV; formation energies were 0.5 eV off for Schottky and Frenkel pairs, nearly all in halides, and a like calculation of neutral oxygen vacancies was 0.8 eV off."}, "notes": ["An electron that might trap itself beside it wasn't sought. Only the nearest neighbours are listed, so longer bonds may be left out.", "The remaining notes are on the crystal's structure and ground state.", "In an intermetallic compound, boride, carbide or silicide of a transition metal, the gap in r²SCAN can be too wide as well as too narrow."], "structure": {"cell": {"a": 7.023, "c": 7.298}, "sites": [["Ru", "4f", 0.1561, 0.1561, 0], ["In", "4c", 0, 0.5, 0], ["In", "8j", 0.3449, 0.3449, 0.2636]], "relaxed_in": "r²SCAN", "starting_structure": "a calculated one from the Materials Project"}, "values": {"host_band_gap_eV": 0.56, "stable_charges": [0], "transition_levels": [], "formation_energy_with_fermi_level_at_valence_band_top_eV": {"0": 2.04}, "formation_energy_with_fermi_level_in_mid_gap_eV": 2.04, "growth_for_these_energies": {"favours_the_defect": "most", "chemical_potentials_from_elements_at_0_K_eV": {"B": 0.0, "In": -0.01}, "in_equilibrium_with": ["elemental B", "solid RuB₂ from the Materials Project"]}}, "ground_state": {"method": "r²SCAN", "program": "our DFT code", "energy_above_hull_meV_per_atom": 0, "magnetic_order": "none"}, "notes_on_the_results": {"notes": ["Charges from +2 to −2 were calculated, in a supercell of 48 atoms whose images lie 9.9 Å apart. There, at one mean-value k-point, away from Γ, VASP relaxed 13 defect structures with PBEsol, and then, with r²SCAN, the best at each charge that the defect held. A relaxation stops, often at its first step in the second functional, once it is predicted to gain under 4 meV more in the first or 8 meV in the second, and that gain is counted. One that runs out of steps may have up to 50 meV left. The size correction (after Kumagai and Oba) uses a static permittivity of 35 to 39 by axis. Of two sites it is on the one that is lowest at a charge of 0, by 0.50 eV in PBEsol. Its other charges were started only there, and on another site its levels may differ.", "Aligned by the mean electrostatic potential, HSE06's valence-band top lies 0.14 eV below r²SCAN's, and its conduction-band bottom 0.03 eV above r²SCAN's, whose gap is 0.40 eV with the supercell's settings. Unless it is said below, a deep level stays put while those edges move, so its depth changes by that edge's shift.", "The defect is neutral at every Fermi level, with no level in the gap.", "At a charge of 0, it has 2 Ru at 2.11 Å and 4 In at 3.07 Å, where In had 2 Ru at 2.65 Å and 4 In at 3.17 Å."]}, "run_times": {"this_property": ["Our DFT code, r²SCAN single point (16 atoms, 36 k-points): 10 s on 4 vCPUs (AMD EPYC).", "Our DFT code, HSE06 single point with band energies (16 atoms, 54 k-points, bands at 7 k-points): 4.2 min on 16 vCPUs (AMD EPYC).", "Our DFT code, r²SCAN single point with band energies (16 atoms, 54 k-points, bands at 4 k-points): 9 s on 4 vCPUs (AMD EPYC).", "Our DFT code, r²SCAN DFPT Γ-point phonons, permittivity and Born charges with their ground state (16 atoms, 108 k-points, 108-point k-mesh for the density and further k-points of its own for the field's response): 2.0 min on 16 vCPUs (AMD EPYC).", "pydefect, finite-size charge corrections, 11 runs: 2 to 3 s each on 4 vCPUs (AMD EPYC), summing to 24 s.", "Its runs, timed or not, include those on the perfect crystal, and any on an element, but not those behind its hull of competing phases."]}}